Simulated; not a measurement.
{"formula": "Rb2AcUS4", "space_group": "P2/m", "property": "orbital make-up of the electronic states", "method": {"name": "r²SCAN+rVV10, with Löwdin's projections of the states", "program": "our DFT code", "known_error": "In our tests on 61 crystals, our DFT code and VASP agreed within 0.05 eV on a centre and 1 point on a share nine times in ten, but another choice of orbitals often changes a share by 10 to 60% of itself, and typically moves a centre by 0.1 eV, or by 0.3 for an early metal's d and 0.7 for a metal's p."}, "notes": ["Our DFT code projects the states on free atoms' orbitals, made orthogonal by Löwdin's method, and our own script averages over energy, so counts and shares are approximate.", "A shell's centre is the mean energy of the middle 80% of its filled states, over all its element's atoms, and its marks are the means around their 10% and 90% points. Its count includes its share of the bonds, so a formally empty shell has one too.", "Energies are from the valence-band top, and states are counted down to −12 eV, or −17 for Rb 4p, Ac 6d, U 6d and S 3p. A shell may have gaps between its marks, so its centre is a mean and needn't be a level. Weight in a distant band can pull a mark far out, and the centre too.", "In reality the 5f states of U are much changed by spin–orbit coupling and by correlation, which are left out, so their figures are only a rough guide.", "The shares of the highest filled and the lowest empty state are means over any states that are degenerate with them. Those within 0.3 eV can differ, since a flatter band nearby can outweigh that state.", "The rest of the states lies in shells that aren't named, such as most elements' outer s, or in no orbital, as between the atoms. Most metals' empty p shells aren't projected on, so their neighbours' counts and shares take in part of that weight.", "The d shells of Ac and U are wide enough to take in part of the neighbours' states, so their weight in the filled states can be too high.", "The f shell of Ac is empty in the free atom, so its count is mixed in from other states, and its weight in the filled states depends much on the projection.", "These states are calculated without spin–orbit coupling, which would split Rb 4p.", "The remaining notes are on the crystal's structure and ground state.", "A partly filled 5f shell has several states in r²SCAN, and a calculation can end in one that is up to 0.1 eV per atom above the lowest, with another gap and another ranking of the magnetic orders.", "The ground state's moments on uranium are the spins alone, without the orbital moments that spin–orbit coupling brings. The real moments on uranium, and their order, may be quite different, or they may vanish.", "r²SCAN puts the filled 5f levels of uranium too high and the empty ones too low, so the real gap may be much wider than r²SCAN's.", "With spin–orbit coupling a gap in r²SCAN+rVV10 is usually too narrow, so it needn't be nearer the real one than the gap without.", "r²SCAN+rVV10 can choose the wrong magnetic order, or give one to a crystal that really has none."], "caution": "The crystal's structure or ground state is in some doubt; see the notes after the results.", "values": {"filled_shells": {"Rb 4p": {"electrons_per_atom": 6.0, "centre_eV": -12.41, "lower_mark_eV": -13.0, "upper_mark_eV": -12.0}, "Ac 6d": {"electrons_per_atom": 1.8, "centre_eV": null, "lower_mark_eV": null, "upper_mark_eV": -2.9}, "Ac 5f": {"electrons_per_atom": 0.4, "centre_eV": -3.38, "lower_mark_eV": -4.5, "upper_mark_eV": -2.6}, "U 6d": {"electrons_per_atom": 1.9, "centre_eV": null, "lower_mark_eV": null, "upper_mark_eV": -3.3}, "U 5f": {"electrons_per_atom": 3.2, "centre_eV": -0.37, "lower_mark_eV": -2.4, "upper_mark_eV": -0.1}, "S 3p": {"electrons_per_atom": 4.8, "centre_eV": -3.61, "lower_mark_eV": -4.6, "upper_mark_eV": -2.9}}, "shares_within_0.3_eV_of_the_valence_band_top_percent": {"U 5f": 91, "S 3p": 3, "Ac 6d": 2, "U 6d": 2, "Ac 5f": 1, "the rest": 2}, "shares_within_0.3_eV_of_the_conduction_band_bottom_percent": {"U 6d": 38, "Ac 6d": 28, "S 3p": 8, "U 5f": 6, "Ac 5f": 1, "the rest": 18}, "shares_of_the_highest_filled_state_percent": {"U 5f": 94, "S 3p": 5}, "shares_of_the_lowest_empty_state_percent": {"U 6d": 45, "Ac 6d": 29, "S 3p": 8, "the rest": 18}, "other_spins_edge_below_the_valence_band_top_eV": 2.73, "other_spins_edge_above_the_conduction_band_bottom_eV": 0.25, "top_and_bottom_have_opposite_spins": false}, "structure": {"cell": {"a": 7.467, "b": 4.307, "c": 8.02, "beta": 108.08}, "sites": [["Rb", "1a", 0, 0, 0], ["Rb", "1e", 0.5, 0.5, 0], ["Ac", "1f", 0, 0.5, 0.5], ["U", "1g", 0.5, 0, 0.5], ["S", "2m", 0.2475, 0, 0.7055], ["S", "2n", 0.2792, 0.5, 0.3012]], "relaxed_in": "r²SCAN+rVV10", "starting_structure": "a calculated one from the Alexandria database"}, "ground_state": {"method": "r²SCAN+rVV10", "program": "our DFT code", "energy_above_hull_meV_per_atom": 13, "magnetic_order": "ferromagnetic", "kind_of_order_is_decided_in_this_method": false}, "notes_on_the_results": {"notes": ["Part of Ac 6d lies far down, among the s bands, which pull its lower mark down to −13.5 eV, and can pull its centre too, which comes out at −5.34 eV, so neither is given as a value.", "Part of U 6d lies far down, among the s bands, which pull its lower mark down to −13.4 eV, and can pull its centre too, which comes out at −5.35 eV, so neither is given as a value.", "The highest energy at which Rb 4p holds most of the states is −11.77 eV, and the next band begins 6.55 eV above that.", "The remaining notes are on the crystal's structure and ground state.", "The magnetic order is undecided, since the lowest states are too close to rank with confidence.", "The gap depends on the order: in r²SCAN+rVV10 and on the same k-points, another state, with opposed spins and no net moment, has a gap that is 0.07 eV wider."]}, "run_times": {"this_property": ["Our DFT code, r²SCAN+rVV10 single point with density of states (8 atoms, 112 k-points, 832-point k-mesh for the density of states, spin-polarised): 3.5 min on 16 vCPUs (Intel Xeon)."]}}